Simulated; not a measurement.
{"formula": "CaMg3Zn8", "space_group": "R3m", "property": "Bader charges", "method": {"name": "r²SCAN, with Bader's analysis of the density", "program": "our DFT code", "known_error": "In our tests on over 100 crystals, our DFT code's and VASP's mean charges of an element differed by 0.01 e in the median, and by about 0.3 e at most, in perchlorates, where our DFT code's match a calculation with all the electrons."}, "notes": ["Sites are numbered by element in the order of the structure's list, and are given only where an element's atoms differ by 0.05 e or more.", "A Bader charge is not an oxidation state: in a salt it's usually smaller, and in an alloy it also counts how the atoms share the space.", "Our own script averages the atoms' charges, and gives any maximum of the density on a bond between two like atoms of a non-metal or metalloid to those atoms.", "Electrons between the atoms, as in an electride, count as an atom's unless the density has a maximum there."], "values": {"mean_charges_e": {"Ca": 1.28, "Mg": 1.52, "Zn": -0.73}, "charges_of_unlike_sites_e": {"Zn1": -0.8, "Zn2": -0.69, "Zn3": -0.71, "Zn4": -0.74}, "mean_basin_volumes_Å3": {"Ca": 13.4, "Mg": 7.1, "Zn": 21.1}}, "structure": {"cell": {"a": 5.231, "c": 25.759}, "sites": [["Ca", "3a", 0, 0, 0], ["Mg", "3a", 0, 0, 0.1257], ["Mg", "3a", 0, 0, 0.4986], ["Mg", "3a", 0, 0, 0.6215], ["Zn", "3a", 0, 0, 0.3121], ["Zn", "3a", 0, 0, 0.8123], ["Zn", "9b", 0.1654, 0.8346, 0.3978], ["Zn", "9b", 0.1674, 0.8326, 0.8935]], "relaxed_in": "r²SCAN", "starting_structure": "a calculated one from the Alexandria database"}, "ground_state": {"method": "r²SCAN", "program": "our DFT code", "energy_above_hull_meV_per_atom": 30, "magnetic_order": "none"}, "notes_on_the_results": {"notes": ["The remaining notes are on the crystal's structure and ground state.", "Another structure of this formula, one from Alexandria in space group P3m1, lies 9 meV per atom below the crystal."]}, "run_times": {"this_property": ["Our DFT code, r²SCAN single point with Bader charges (12 atoms, 500 k-points): 49 s on 4 vCPUs (Intel Xeon)."]}}